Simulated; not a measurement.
{"material": "amorphous SiO₂/largely crystalline HfO₂ with an oxide layer of 75% Sc and 25% V", "family": "dipole layers between amorphous silica and largely crystalline hafnia", "design": {"dopant": "V", "codopant": "Sc", "share": 75}, "added_cations_1e14_per_cm2": {"Sc": 5.44, "V": 1.81}, "method": "Learned potentials made this structure. NEP89 quenched the two films, and PET-MAD relaxed them, and then, with every mass set to 25 u, melted the middle of the stack at 5000 K, held it at 3200 K for 4.5 ps, cooled it to 1400 K in 9 ps and then to 100 K, and relaxed it. r²SCAN at 500 eV (PAW, Γ point, dipole correction) then relaxed it for up to 12 steps, towards 0.12 eV/Å. Atoms tagged 0 stayed where the potentials put them, and those tagged 2 moved as one body. The undoped stacks' and crystalline oxides' values were calculated beforehand in the DFT code, with the same PAW files. A threshold shift is the vacuum step of a blank, which is the same stack with a layer of HfO₂, less this stack's.", "check_against_measurements": "This method missed its check: for six elements, differences between mean shifts were 0.32 V off, where 0.25 was allowed and predicting no change gives 0.44. That supports a large change's direction, and not its size. The other quantities are unchecked. Measured with Sc alone, in other stacks: −0.05 V for a whole film of its oxide, with fixed charge taken out (Adachi et al., ECS Transactions 11(4), 157, 2007). No measured shift was compared for V.", "limits": "There is no silicon channel, gate metal or fixed charge, and the layer was put at the interface by hand. The potentials have no explicit long-range electrostatics. PET-MAD's energies favour large dipoles more than r²SCAN's do, so it probably exaggerates differences between layers. The slab's free faces can set its gap. The melt's height is fixed by an assumed volume for each oxide, which the added thickness mostly repeats.", "note": "This is one small glass. Its step scatters from glass to glass by 0.6 to 1.2 V, depending on the layer, so only the mean of many is a prediction. A state's shares are as the DFT code divides it among the atoms, and another division would give other shares.", "zero_of_the_shifts": "The blank only adds HfO₂ to HfO₂, which should shift nothing, yet its vacuum step lies 0.26 ± 0.05 V from that of the stack with no layer, for an unknown cause. So the zero of these shifts is unsure by about that much, and those from the blank were mostly more negative than the measured ones. This layer's mean shift is negative from the blank and positive from the stack with no layer, so the calculation doesn't show which way it moves a threshold.", "threshold_shift_of_all_cells_V": {"mean": -0.195, "standard_error": 0.083, "cells": 126, "mean_from_the_stack_with_no_layer": 0.074}, "r2SCAN": {"vacuum_step_hafnia_less_silica_eV": -1.052, "slab_gap_eV": 2.286, "highest_filled_state_shares": {"O": 0.94, "Si": 0.02, "Hf": 0.01, "Sc": 0.02, "V": 0.0}, "lowest_empty_state_shares": {"O": 0.25, "Si": 0.0, "Hf": 0.04, "Sc": 0.01, "V": 0.69}, "threshold_shift_V": 0.084, "largest_force_left_eV_per_angstrom": 0.115, "dopants": {"Sc": {"effective_coordination_number": 4.77, "oxygen_bond_angstrom": 2.057, "share_of_its_oxygens_on_Si": 0.36, "share_of_its_oxygens_on_Hf": 0.64}, "V": {"effective_coordination_number": 4.23, "oxygen_bond_angstrom": 1.753, "share_of_its_oxygens_on_Si": 0.0, "share_of_its_oxygens_on_Hf": 0.8}}, "Si_O_Si_bridges": 41, "oxygens_on_one_Si": 13, "O_O_bonds": 0}, "structure_from_the_learned_potentials": {"cell_angstrom": [10.5, 10.5, 29.0], "elements": "O O O Si O O Si O O Si Si Si O O Si Si O Si O Si O Si Si Si O O Si O Si O O O Si Si O O Si O O Si O O Si O O O O O O O O O O Si O Si Si O O Si O O O O O O O O Si O O O O Hf Hf O O O O O O O O Hf Hf O O Hf O O O Hf O O O O Hf Hf O O O O Hf O Hf O O O Hf O Hf Hf O O O O O Hf Hf Hf O O O Hf Hf O O Hf O Hf O O O Hf O Hf O O O O Hf O Hf O Sc O Sc O Sc Sc O O O O O V O O O O Sc O O O V Sc", "tags": "0110111100111100010000100000110111010111101111010000110011100111100010102121122122212112121111111122221112222122121112211221221112222211211222111111111111111111111111", "positions_angstrom": [[9.99, 1.163, 5.339], [6.506, 0.629, 10.956], [10.231, 5.318, 16.134], [6.334, 0.602, 7.129], [10.342, 8.086, 9.23], [7.742, 4.48, 10.652], [3.828, 3.204, 12.921], [0.48, 8.503, 11.612], [8.33, 4.993, 7.832], [7.31, 4.896, 9.096], [0.073, 1.168, 10.618], [3.721, 7.5, 9.304], [8.354, 9.148, 10.518], [0.982, 2.409, 10.083], [10.016, 8.405, 7.72], [2.273, 7.023, 6.949], [2.165, 5.665, 6.051], [7.664, 6.116, 11.105], [5.89, 4.426, 8.415], [10.462, 2.546, 6.128], [2.137, 4.033, 8.12], [7.879, 7.685, 5.906], [3.145, 5.666, 11.498], [8.198, 4.75, 6.215], [9.816, 9.944, 7.219], [5.176, 10.099, 6.577], [4.969, 8.501, 6.799], [7.59, 0.715, 6.11], [6.069, 0.862, 12.551], [7.089, 6.474, 9.627], [8.616, 7.689, 7.343], [2.282, 2.779, 13.401], [0.162, 5.286, 10.952], [9.694, 8.24, 10.674], [2.608, 6.528, 8.474], [10.454, 4.623, 12.375], [9.007, 10.452, 5.894], [3.676, 4.12, 11.563], [4.682, 1.842, 12.656], [7.692, 0.118, 9.993], [2.528, 10.008, 12.188], [3.49, 7.952, 6.354], [3.471, 5.554, 14.507], [7.105, 6.837, 12.383], [9.018, 1.098, 10.063], [5.781, 9.858, 13.109], [8.546, 9.016, 5.142], [1.657, 5.876, 10.859], [6.987, 0.029, 8.494], [0.841, 7.789, 6.998], [8.214, 6.169, 5.372], [1.482, 3.083, 5.767], [4.162, 6.532, 10.551], [3.028, 0.012, 16.681], [6.249, 7.796, 6.061], [5.566, 3.624, 7.016], [0.77, 3.329, 8.786], [8.575, 9.497, 13.38], [0.922, 10.414, 10.029], [2.477, 4.132, 6.536], [10.492, 2.224, 7.711], [7.287, 1.598, 13.269], [4.22, 9.677, 17.418], [2.824, 8.674, 9.966], [2.966, 6.133, 13.043], [5.664, 2.043, 7.329], [4.088, 3.887, 6.388], [4.992, 8.235, 8.388], [1.751, 9.365, 10.951], [6.736, 4.058, 5.968], [10.412, 4.558, 9.509], [9.41, 3.754, 5.785], [3.683, 0.35, 21.844], [9.135, 3.7, 19.83], [2.271, 5.606, 22.329], [2.716, 2.173, 20.185], [2.63, 7.162, 17.997], [8.891, 2.108, 23.809], [8.893, 9.104, 23.81], [10.288, 2.073, 20.077], [1.156, 0.357, 22.044], [6.407, 3.858, 22.044], [0.834, 9.108, 23.856], [1.371, 5.503, 17.549], [10.187, 0.356, 23.436], [7.656, 2.305, 20.268], [5.351, 6.874, 18.046], [2.272, 9.106, 22.329], [7.568, 4.741, 15.897], [8.892, 5.608, 23.811], [2.873, 1.142, 17.848], [8.915, 7.53, 19.612], [6.545, 1.85, 16.878], [3.224, 0.481, 15.169], [5.17, 5.595, 20.137], [8.038, 6.65, 17.792], [6.537, 5.361, 18.633], [3.888, 0.068, 19.628], [8.935, 7.351, 21.852], [3.642, 9.104, 23.802], [8.935, 0.352, 21.853], [0.833, 2.107, 23.857], [1.993, 0.76, 13.59], [1.706, 9.516, 16.731], [3.988, 7.259, 19.691], [6.408, 0.359, 22.044], [3.682, 3.854, 21.846], [1.154, 3.856, 22.041], [4.935, 7.356, 23.431], [10.334, 8.874, 20.146], [7.523, 9.108, 22.337], [2.27, 2.108, 22.329], [7.823, 9.104, 20.138], [6.081, 2.107, 23.857], [5.451, 3.642, 18.603], [2.6, 5.618, 20.205], [0.25, 4.257, 18.773], [4.934, 0.356, 23.429], [10.187, 3.856, 23.435], [1.238, 2.317, 18.6], [2.467, 9.013, 20.028], [1.156, 7.356, 22.043], [6.408, 7.358, 22.046], [3.764, 4.002, 19.767], [4.935, 3.856, 23.43], [6.082, 5.606, 23.858], [6.459, 8.806, 15.727], [9.353, 0.172, 19.801], [2.606, 3.952, 18.075], [7.522, 2.108, 22.336], [3.64, 2.105, 23.799], [3.642, 5.608, 23.801], [0.835, 5.605, 23.856], [10.187, 7.356, 23.435], [9.342, 9.202, 17.633], [7.076, 8.449, 13.742], [3.684, 7.352, 21.844], [7.95, 3.688, 18.183], [0.605, 0.265, 18.661], [8.932, 3.855, 21.853], [7.522, 5.607, 22.338], [6.081, 9.109, 23.857], [1.115, 8.658, 18.545], [8.392, 7.132, 14.978], [4.838, 7.961, 16.512], [7.982, 5.618, 20.141], [0.541, 4.138, 14.189], [8.605, 0.687, 15.744], [7.588, 10.015, 16.921], [8.6, 2.765, 16.231], [2.135, 5.178, 15.408], [4.97, 8.986, 19.916], [9.373, 6.57, 11.02], [9.612, 2.927, 14.531], [5.472, 1.213, 19.332], [6.651, 2.127, 18.526], [0.126, 6.892, 18.524], [10.492, 2.219, 17.001], [8.068, 0.835, 18.403], [0.466, 0.306, 14.65], [10.434, 0.218, 16.57], [4.322, 4.192, 14.119], [4.368, 6.681, 15.168], [0.133, 1.167, 12.228], [8.594, 6.017, 16.183], [9.115, 0.925, 13.685]]}, "structure_after_r2SCAN": {"cell_angstrom": [10.5, 10.5, 29.0], "elements": "O O O Si O O Si O O Si Si Si O O Si Si O Si O Si O Si Si Si O O Si O Si O O O Si Si O O Si O O Si O O Si O O O O O O O O O O Si O Si Si O O Si O O O O O O O O Si O O O O Hf Hf O O O O O O O O Hf Hf O O Hf O O O Hf O O O O Hf Hf O O O O Hf O Hf O O O Hf O Hf Hf O O O O O Hf Hf Hf O O O Hf Hf O O Hf O Hf O O O Hf O Hf O O O O Hf O Hf O Sc O Sc O Sc Sc O O O O O V O O O O Sc O O O V Sc", "tags": "0110111100111100010000100000110111010111101111010000110011100111100010102121122122212112121111111122221112222122121112211221221112222211211222111111111111111111111111", "positions_angstrom": [[9.99, 1.163, 5.339], [6.581, 0.589, 10.951], [10.437, 5.134, 15.972], [6.334, 0.602, 7.129], [10.341, 8.043, 9.221], [7.764, 4.434, 10.626], [3.926, 3.099, 12.825], [0.53, 8.488, 11.57], [8.33, 4.993, 7.832], [7.31, 4.896, 9.096], [0.136, 1.118, 10.56], [3.75, 7.463, 9.289], [8.375, 9.1, 10.472], [1.019, 2.388, 10.057], [10.016, 8.405, 7.72], [2.273, 7.023, 6.949], [2.165, 5.665, 6.051], [7.706, 6.052, 11.099], [5.89, 4.426, 8.415], [10.462, 2.546, 6.128], [2.137, 4.033, 8.12], [7.879, 7.685, 5.906], [3.197, 5.564, 11.434], [8.198, 4.75, 6.215], [9.816, 9.944, 7.219], [5.176, 10.099, 6.577], [4.969, 8.501, 6.799], [7.59, 0.715, 6.11], [6.162, 0.756, 12.547], [7.12, 6.463, 9.639], [8.616, 7.689, 7.343], [2.385, 2.704, 13.341], [0.196, 5.242, 10.952], [9.717, 8.206, 10.675], [2.608, 6.528, 8.474], [10.489, 4.561, 12.36], [9.007, 10.452, 5.894], [3.73, 4.015, 11.467], [4.775, 1.736, 12.597], [7.736, 0.076, 9.969], [2.628, 9.962, 12.099], [3.49, 7.952, 6.354], [3.647, 5.422, 14.41], [7.098, 6.7, 12.385], [9.076, 1.042, 10.03], [5.871, 9.741, 13.073], [8.546, 9.016, 5.142], [1.697, 5.805, 10.838], [6.987, 0.029, 8.494], [0.841, 7.789, 6.998], [8.214, 6.169, 5.372], [1.482, 3.083, 5.767], [4.198, 6.473, 10.513], [3.228, -0.155, 16.547], [6.249, 7.796, 6.061], [5.566, 3.624, 7.016], [0.778, 3.32, 8.779], [8.675, 9.303, 13.224], [0.991, 10.384, 9.945], [2.477, 4.132, 6.536], [10.492, 2.224, 7.711], [7.39, 1.453, 13.291], [4.43, 9.526, 17.292], [2.857, 8.637, 9.92], [3.051, 6.004, 12.988], [5.664, 2.043, 7.329], [4.088, 3.887, 6.388], [4.992, 8.235, 8.388], [1.794, 9.336, 10.892], [6.736, 4.058, 5.968], [10.413, 4.536, 9.503], [9.41, 3.754, 5.785], [3.913, 0.124, 21.69], [9.339, 3.486, 19.673], [2.501, 5.381, 22.175], [2.912, 1.963, 20.042], [2.88, 6.963, 17.839], [9.122, 1.882, 23.655], [9.124, 8.878, 23.656], [10.481, 1.856, 19.923], [1.386, 0.131, 21.89], [6.637, 3.632, 21.89], [1.064, 8.882, 23.702], [1.602, 5.3, 17.419], [10.418, 0.13, 23.282], [7.849, 2.116, 20.123], [5.575, 6.674, 17.918], [2.502, 8.881, 22.176], [7.797, 4.515, 15.696], [9.123, 5.382, 23.657], [3.061, 0.962, 17.714], [9.142, 7.318, 19.442], [6.715, 1.605, 16.766], [3.37, 0.368, 15.046], [5.389, 5.376, 19.999], [8.246, 6.412, 17.621], [6.743, 5.15, 18.493], [4.112, -0.141, 19.479], [9.165, 7.125, 21.698], [3.872, 8.879, 23.648], [9.166, 0.126, 21.699], [1.063, 1.882, 23.703], [2.099, 0.672, 13.517], [1.932, 9.313, 16.59], [4.22, 7.048, 19.562], [6.638, 0.133, 21.89], [3.912, 3.628, 21.692], [1.384, 3.631, 21.887], [5.165, 7.131, 23.277], [10.56, 8.647, 19.994], [7.753, 8.882, 22.183], [2.5, 1.882, 22.175], [8.049, 8.88, 19.975], [6.311, 1.881, 23.704], [5.654, 3.446, 18.432], [2.815, 5.394, 20.038], [0.446, 4.045, 18.614], [5.165, 0.13, 23.276], [10.418, 3.63, 23.281], [1.433, 2.106, 18.458], [2.696, 8.788, 19.891], [1.387, 7.13, 21.889], [6.638, 7.132, 21.892], [3.98, 3.77, 19.609], [5.165, 3.631, 23.276], [6.312, 5.38, 23.704], [6.627, 8.62, 15.667], [9.581, -0.054, 19.66], [2.814, 3.73, 17.933], [7.752, 1.882, 22.182], [3.87, 1.879, 23.646], [3.872, 5.382, 23.647], [1.065, 5.38, 23.702], [10.417, 7.13, 23.281], [9.525, 8.984, 17.52], [7.153, 8.315, 13.686], [3.914, 7.127, 21.691], [8.144, 3.461, 18.017], [0.819, 0.039, 18.521], [9.162, 3.629, 21.699], [7.752, 5.382, 22.184], [6.312, 8.883, 23.703], [1.358, 8.446, 18.41], [8.546, 6.948, 14.829], [4.987, 7.769, 16.425], [8.206, 5.397, 19.985], [0.678, 4.024, 14.135], [8.784, 0.462, 15.638], [7.774, 9.806, 16.84], [8.782, 2.533, 16.099], [2.359, 5.024, 15.352], [5.194, 8.782, 19.77], [9.403, 6.536, 11.039], [9.822, 2.711, 14.429], [5.653, 1.057, 19.239], [6.855, 1.924, 18.398], [0.348, 6.69, 18.351], [10.678, 1.978, 16.864], [8.277, 0.642, 18.285], [0.6, 0.056, 14.515], [10.625, -0.025, 16.441], [4.491, 4.076, 13.991], [4.596, 6.54, 15.011], [0.237, 1.072, 12.163], [8.783, 5.812, 16.005], [9.233, 0.723, 13.591]]}, "run_times": ["melt and quench of 2 cells with the learned potential PET-MAD, 64 runs (166 atoms): 2,687 to 6,491 s each on 4 vCPUs (AMD EPYC, Intel Xeon).", "r²SCAN relaxation, 128 runs (166 atoms): 112 to 1,077 s each on 16 vCPUs (AMD EPYC, Intel Xeon).", "HSE06 single point, 4 runs (166 atoms): 555 to 1,062 s each on 16 vCPUs (AMD EPYC, Intel Xeon)."]}